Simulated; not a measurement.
{"formula": "Ca2RhPt3Al4", "space_group": "P-4m2", "property": "electric field gradients and quadrupole couplings", "method": {"name": "r²SCAN", "program": "dft", "known_error": "These runs use's own PAW data, which differ from the ground state's."}, "notes": ["The gradients are for atoms at rest. Vzz is the tensor's principal value of largest size. A coupling is the size of eQVzz/h, for the isotope's tabulated quadrupole moment Q (Stone, IAEA, INDC(NDS)-0833, 2021). A site's number counts its element's sites in the structure's order.", "Spin–orbit coupling is left out, which can move the gradients at and beside Pt. In our tests it moved some heavy elements' by next to nothing, and Bi's in Bi₂Se₃ by over half.", "At Ca, Rh, Al1, Al2 and Al3, a coarser mesh of k-points may change the gradient by up to a quarter, or by 0.04 × 10²¹ V/m² where it is small."], "structure": {"cell": {"a": 4.238, "c": 10.249}, "sites": [["Ca", "2g", 0, 0.5, 0.2423], ["Rh", "1a", 0, 0, 0], ["Pt", "1b", 0.5, 0.5, 0], ["Pt", "2g", 0, 0.5, 0.6339], ["Al", "1c", 0.5, 0.5, 0.5], ["Al", "1d", 0, 0, 0.5], ["Al", "2g", 0, 0.5, 0.8769]], "relaxed_in": "r²SCAN", "starting_structure": "a calculated one from the Alexandria database"}, "values": {"sites": {"Ca": {"Vzz_1e21_V_per_m2": 0.82, "asymmetry": 0.08, "isotope": "43Ca", "quadrupole_coupling_size_MHz": 0.81, "highest_NQR_line_MHz": 0.174}, "Rh": {"Vzz_1e21_V_per_m2": 5.53, "asymmetry": 0.0}, "Pt1": {"Vzz_1e21_V_per_m2": 27.4, "asymmetry": 0.0, "Vzz_axis": "along c"}, "Pt2": {"Vzz_1e21_V_per_m2": -7.09, "asymmetry": 0.05, "Vzz_axis": "along c (towards a neighbouring Al)"}, "Al1": {"Vzz_1e21_V_per_m2": 0.09, "asymmetry": 0.0, "isotope": "27Al", "quadrupole_coupling_size_MHz": 0.302, "highest_NQR_line_MHz": 0.091}, "Al2": {"Vzz_1e21_V_per_m2": 0.07, "asymmetry": 0.0, "isotope": "27Al", "quadrupole_coupling_size_MHz": 0.234, "highest_NQR_line_MHz": 0.07}, "Al3": {"Vzz_1e21_V_per_m2": -1.35, "asymmetry": 0.04, "isotope": "27Al", "quadrupole_coupling_size_MHz": 4.78, "highest_NQR_line_MHz": 1.43}}}, "ground_state": {"method": "r²SCAN", "program": "dft", "energy_above_hull_meV_per_atom": 20, "magnetic_order": "none"}, "notes_on_the_results": {"notes": ["By Löwdin's projections in the DFT code, Pt1's d orbitals hold 9.06 electrons, and dxy + dx²−y² − (dxz + dyz)/2 − dz² is −0.11, with z along the axis of Vzz; Pt2's d orbitals hold 9.10 electrons, and dxy + dx²−y² − (dxz + dyz)/2 − dz² is +0.05, with z along the axis of Vzz. These counts move charge from anions to cations, so they compare only between sites with like neighbours, and to about 0.03 electron. A positive imbalance makes Vzz more positive, but uneven p orbitals, which aren't counted, often outweigh it.", "The gradient at Pt1 and Pt2 is what is left of large parts that cancel.", "We haven't compared a gradient at Pt1 and Pt2 with measurement, so the known error doesn't cover it."]}, "run_times": {"this_property": ["r²SCAN single point with electric field gradients (10 atoms, 2,250 k-points): 2.3 min on 4 vCPUs (Intel Xeon).", "r²SCAN single point with electric field gradients on a coarser k-mesh as a check (10 atoms, 968 k-points): 68 s on 4 vCPUs (Intel Xeon).", "r²SCAN single point (10 atoms, 486 k-points): 25 s on 4 vCPUs (AMD EPYC).", "Together these used 15 vCPU-minutes."]}}